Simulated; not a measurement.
{"formula": "Cu2ZnGeS4", "space_group": "I-42m", "property": "Pockels effect", "method": {"name": "r²SCAN perturbation theory for χ⁽²⁾, the Raman tensors, the Born charges and the vibrations at Γ, in a clamped cell at 0 K and at low optical frequency", "program": "The DFT code, with our own scripts for combining those by Veithen, Gonze and Ghosez's formula", "known_error": "In our tests on three crystals whose gaps in r²SCAN are under 1.5 eV, CdSe's r was 0.9 times the measured one, GaAs's 1.4 times, and CuCl's had the wrong sign."}, "notes": ["r is in Voigt's notation, with x, y and z along a, b and c. Symmetry gives the entries that aren't listed, and all change sign in the inverted crystal.", "Each largest value is over all polarisations of the light and directions of the field. The field's sense, which isn't given, is the one that makes r positive, and its parts' signs follow that.", "A field E changes the refractive index n by −n³rE/2.", "Where copper's 3d shell is filled, it lies too high in r²SCAN, which tends to make the gap far too narrow, so the electrons' response may be several times too large.", "The remaining notes are on the crystal's structure and ground state.", "r²SCAN puts Cu's and Ag's filled d levels too high, so such a compound's gap is typically 0.6 to 1.1 eV too narrow, and can close."], "values": {"largest_r_pm_per_V": 3.8, "largest_n3r_pm_per_V": 88.7, "largest_n3r_over_the_permittivity_along_the_field_pm_per_V": 8.43, "of_the_largest_r": {"light_polarised": "at θ = 52° from z and φ = 45° from x", "field": "at θ = 61° from z and φ = 45° from x", "electrons_part_pm_per_V": 3.18, "ions_part_pm_per_V": 0.63, "clamped_permittivity_along_the_field": 10.5, "vibrations_that_give_most": [{"frequency_cm-1": 256, "part_pm_per_V": 1.76, "kinetic_energy": "73% on S and 19% on Cu"}, {"frequency_cm-1": 356, "part_pm_per_V": -0.7, "kinetic_energy": "74% on S and 26% on Ge"}]}, "r_pm_per_V": {"r41": 3.41, "r63": 3.01}, "electrons_parts_pm_per_V": {"r41": 2.68, "r63": 2.98}, "ions_parts_pm_per_V": {"r41": 0.73, "r63": 0.03}, "refractive_indices_for_light_polarised": {"across c": 2.797, "along c": 2.95}}, "measured": ["Measured on Cu2ZnGeS4 (phase not stated): refractive index 2.65 (at 886 nm, at photon energy 1.4 eV).", "Measured on Cu2ZnGeS4 (I-4): refractive index 2.65 (at 886 nm, variable-angle spectroscopic ellipsometry)."], "structure": {"cell": {"a": 5.28, "c": 10.626}, "sites": [["Cu", "4d", 0, 0.5, 0.25], ["Zn", "2a", 0, 0, 0], ["Ge", "2b", 0, 0, 0.5], ["S", "8i", 0.2422, 0.2422, 0.373]], "relaxed_in": "r²SCAN", "starting_structure": "a calculated one from the Materials Project"}, "ground_state": {"method": "r²SCAN", "program": "dft", "energy_above_hull_meV_per_atom": 0, "magnetic_order": "none"}, "notes_on_the_results": {"notes": ["The electrons' response keeps r²SCAN's own gap, which is about 0.8 eV on its k-mesh, though a mesh can miss the band edges. The cell is clamped, as above its acoustic resonances, so the part that a piezoelectric strain adds is left out.", "The product n³r is largest for about the same light and field as r.", "The ratio of n³r to the clamped permittivity along the field is largest for about the same light and field as r."]}, "run_times": {"this_property": ["r²SCAN DFPT Raman tensors and χ⁽²⁾ with their ground state (8 atoms, 5×5×5 k-mesh, 640-point k-mesh for the field's response in a reduced basis): 34 min on 16 vCPUs (AMD EPYC).", "r²SCAN DFPT Γ-point phonons, permittivity and Born charges with their ground state (8 atoms, 245 k-points, 2,400-point k-mesh for the field's response in a reduced basis): 9.8 min on 16 vCPUs (AMD EPYC).", "Together these used 12 vCPU-hours."]}}